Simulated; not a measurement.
{"formula": "CsPb2Cl5", "space_group": "I4/mcm", "property": "refractive index and optical absorption", "method": {"name": "r²SCAN with spin–orbit coupling, by independent particles, with the shift that would give HSE06's gap without the coupling, and without excitons, local fields or phonons", "program": "dft", "known_error": "In our tests it missed 15 measured gaps of compounds of Tl, Pb or Bi by 0.4 eV on average, mostly too low, and eight refractive indices were 4% too high."}, "notes": ["Each transition is smeared by 0.1 eV, which limits how well an onset is placed.", "In our tests on five halides of Tl or Pb, HSE06's gap with the coupling was 0.4 to 1.0 eV narrower than the measured one.", "The remaining notes are on the crystal's structure and ground state.", "Without spin–orbit coupling, the gap in r²SCAN+rVV10 of a halide of Tl or Pb is typically about 10% too narrow.", "With spin–orbit coupling a gap in r²SCAN+rVV10 is usually too narrow, so it needn't be nearer the real one than the gap without."], "structure": {"cell": {"a": 8.083, "c": 14.506}, "sites": [["Cs", "4a", 0, 0, 0.25], ["Pb", "8h", 0.1651, 0.6651, 0], ["Cl", "4c", 0, 0, 0], ["Cl", "16l", 0.1537, 0.6537, 0.3725]], "relaxed_in": "r²SCAN+rVV10", "starting_structure": "a measured one from the Crystallography Open Database"}, "values": {"refractive_index_at_long_wavelengths": 2.04, "electronic_permittivity": 4.14, "refractive_index_at_589_nm": 2.11, "refractive_index_at_589_nm_by_polarisation": {"across c": 2.14, "along c": 2.06}, "birefringence_at_long_wavelengths": 0.071, "birefringence_at_589_nm": 0.085, "abbe_number": 18, "onset_of_direct_absorption_at_1_per_μm_eV": 4.19, "onset_above_band_gap_eV": 0.16, "onset_of_direct_absorption_at_10_per_μm_eV": 4.24, "direct_absorption_at_589_nm_per_μm": 0, "efficiency_of_an_ideal_solar_cell_0.5_μm_thick_by_direct_absorption_percent": 0.0}, "measured": ["The measured optical gap is 4.27 eV, from a direct Tauc plot, at an unstated temperature, by optical absorption, on a thin single-crystal plate, taken here to be of the form with space group I4/mcm (Stojkovski and Szafrański, Inorganic Chemistry, 2024).", "A measured optical gap includes the effect of vibrations, which usually narrow it, by as much as 1 eV in the widest gaps. The exciton's binding lowers it too, and only some calculations include that. It can lie above a calculated one where the gap is indirect or forbidden, or where it is read from a Tauc plot, which depends on the kind of transition that is assumed."], "ground_state": {"method": "r²SCAN+rVV10", "program": "dft", "energy_above_hull_meV_per_atom": 0, "magnetic_order": "none"}, "notes_on_the_results": {"notes": ["Every transition is moved up by 0.53 eV, which without the coupling would make the least direct gap 4.95 eV, as in HSE06. The coupling narrows r²SCAN's least direct gap by 0.76 eV, to 3.66 eV, which the shift makes 4.19 eV. It narrows r²SCAN's band gap by 0.75 eV, and the same change turns the 4.79 eV in HSE06 into 4.03 eV.", "Up to 11 eV, the mean ε₂, smoothed, has peaks of 6.6 at 5.4 eV, 5.9 at 6.8 eV and 2.8 at 10.1 eV.", "Without the coupling, by the same functional and shift, absorption would reach 1 per μm at 4.95 eV, which is 0.16 eV above its band gap of 4.79 eV; the index at 589 nm would be 2.06; the Abbe number would be 23.0; a film's efficiency would be 0.0%."]}, "run_times": {"this_property": ["r²SCAN single point, 2 runs (16 atoms): 12 s (3×3×3 k-mesh) and 17 s (5×5×5 k-mesh) on 4 vCPUs (AMD EPYC).", "r²SCAN single point with band energies, 2 runs (16 atoms, 3×3×3 k-mesh): 8 s (bands at 37 k-points) and 11 s (bands at 42 k-points) on 16 vCPUs (AMD EPYC).", "r²SCAN single point with band energies (16 atoms, 3×3×3 k-mesh, bands at 25 k-points): 19 s on 4 vCPUs (AMD EPYC).", "HSE06 single point with band energies (16 atoms, 16 k-points, bands at 5 k-points): 30 s on 16 vCPUs (AMD EPYC).", "r²SCAN+SOC single point with band energies (16 atoms, 3×3×3 k-mesh, with a search for the band edges over many further k-points): 11 s on 16 vCPUs (AMD EPYC).", "r²SCAN+SOC single point with independent-particle optics (16 atoms, 32 k-points, 2,048-point k-mesh for the optics, 168 empty bands): 32 min on 32 vCPUs (AMD EPYC).", "r²SCAN single point with independent-particle optics (16 atoms, 32 k-points, 2,048-point k-mesh for the optics, 84 empty bands): 2.8 min on 16 vCPUs (AMD EPYC).", "r²SCAN single point with independent-particle optics (16 atoms, 32 k-points, 84 empty bands): 11 min on 4 vCPUs (AMD EPYC).", "Together these used 19 vCPU-hours."]}}